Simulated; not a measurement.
{"formula": "LaTl2Sn", "space_group": "P4/mmm", "property": "Mössbauer parameters", "of": {"nucleus": "119Sn"}, "method": {"name": "r²SCAN", "program": "dft", "known_error": "In our tests its isomer shifts missed 27 measured ones by 0.12 mm/s on average, and its splittings were typically a quarter off, and too large for tin(II)."}, "notes": ["The parameters are for atoms at rest. Velocities are for the γ ray of 23.87 keV. The splitting has the sign of eQVzz, for the excited level's tabulated quadrupole moment Q of −132 mb (Stone, IAEA, INDC(NDS)-0833, 2021).", "The isomer shift is against CaSnO₃ or SnO₂, from the density at the nucleus by a straight line that is fitted to the measured shifts of 27 sites. How well it ranks similar crystals hasn't been tested.", "Spin–orbit coupling is left out, which can move the gradients at and beside Tl and Sn. In our tests it moved some heavy elements' by next to nothing, and Bi's in Bi₂Se₃ by over half."], "values": {"sites": {"Sn": {"isomer_shift_mm_per_s": 2.38, "quadrupole_splitting_mm_per_s": -1.82, "Vzz_1e21_V_per_m2": 22.0, "asymmetry": 0, "Vzz_axis": "along c"}}}, "structure": {"cell": {"a": 4.789, "c": 4.976}, "sites": [["La", "1a", 0, 0, 0], ["Tl", "2e", 0, 0.5, 0.5], ["Sn", "1c", 0.5, 0.5, 0]], "relaxed_in": "r²SCAN", "starting_structure": "a calculated one from the Alexandria database"}, "ground_state": {"method": "r²SCAN", "program": "dft", "energy_above_hull_meV_per_atom": 2, "magnetic_order": "none"}, "notes_on_the_results": {"notes": ["By Löwdin's projections, Sn's valence shell holds 1.43 s and 2.51 p electrons, of which the p orbital along the axis of Vzz holds 0.68 electrons, and the two across it 0.92 each on average. These counts move charge from anions to cations, so they compare only between sites with like neighbours, and to about 0.03 electron. In our tests such counts followed large changes of a gradient, but not always those of about 10%. In a few test crystals an s electron was worth about +3.6 mm/s of shift, and a p electron −0.4."]}, "run_times": {"this_property": ["r²SCAN single point with electric field gradients (4 atoms, 8,670 k-points): 9 s on 16 vCPUs (AMD EPYC).", "r²SCAN single point with electric field gradients (4 atoms, 3,528 k-points): 44 s on 4 vCPUs (Intel Xeon).", "r²SCAN single point (4 atoms, 1,764 k-points): 26 s on 4 vCPUs (Intel Xeon).", "Together these used 7.1 vCPU-minutes."]}}